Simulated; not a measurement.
{"formula": "PdAsTe4", "space_group": "P2/m", "property": "one free layer's structure and bands, and the energy to peel it off the crystal", "method": {"name": "r²SCAN+rVV10", "program": "dft", "known_error": "In our tests its exfoliation energies lay within the wide scatter of measurements for three crystals and 35% under the one measurement for a fourth, and of gapless layers only graphene has been compared, whose work function it put 0.3 eV too low."}, "notes": ["Energies are for each Å² that the layer has in the crystal.", "The layer's values leave out spin–orbit coupling.", "The shortest contact between the crystal's layers is Te–Te.", "The layer was relaxed with about 14 Å of vacuum between its images, keeping its symmetry, and wasn't tested for distortions or unstable vibrations. Its cell is converged to about 0.3% by its stress, with any steps made between relaxations in fixed cells.", "The space group and the ground state are the bulk crystal's, as are the sizes of the errors in the later notes, though their warnings about the method hold for the layer too."], "caution": "Some of these results are doubtful; see the notes after them.", "values": {"exfoliation_energy_meV_per_Å2": 26.1, "exfoliation_energy_meV_per_atom": 115, "exfoliation_energy_from_a_better_stacking_meV_per_Å2": 32.0, "layer_band_gap_eV": 0.0, "layer_states_at_fermi_level_per_eV_per_atom": 0.59, "layer_work_function_eV": 5.0, "layer_magnetic_order": "none", "layer_thickness_between_outermost_nuclei_Å": 3.33, "layer_strain_when_freed_percent": {"least": -3.3, "greatest": -0.7}, "layer_spacing_in_the_crystal_Å": 6.09, "shortest_contact_between_layers_Å": 3.42}, "structure": {"free_layer": {"layer_group_in_its_standard_setting": "p2/m11", "cell": {"a": 3.817, "b": 6.663, "gamma": 90.0}, "columns": ["element", "x", "y", "height_Å"], "atoms": [["Pd", 0.0, 0.0, 0.0], ["As", 0.5, 0.5, 0.0], ["Te", 0.0, 0.6847, -1.663], ["Te", 0.5, 0.1518, -1.593], ["Te", 0.5, 0.8482, 1.593], ["Te", 0.0, 0.3153, 1.663]], "relaxed_in": "r²SCAN+rVV10"}, "bulk_crystal": {"cell": {"a": 6.511, "b": 3.948, "c": 6.708, "beta": 110.75}, "sites": [["Pd", "1a", 0, 0, 0], ["As", "1f", 0, 0.5, 0.5], ["Te", "2m", 0.2715, 0, 0.7729], ["Te", "2n", 0.2526, 0.5, 0.2379]], "relaxed_in": "r²SCAN+rVV10", "starting_structure": "a calculated one from the Alexandria database"}}, "ground_state": {"method": "r²SCAN+rVV10", "program": "dft", "energy_above_hull_meV_per_atom": 80, "magnetic_order": "none"}, "notes_on_the_results": {"notes": ["By an estimate from runs of rigid layers, the crystal would gain 5.9 meV/Å² by sliding its layers to another stacking."]}, "run_times": {"this_property": ["r²SCAN+rVV10 single point, 12 runs (6 atoms): from 10 s to 48 s (both of those: 1,386 k-points) on 16 vCPUs, summing to 3.6 min.", "r²SCAN+rVV10 single point, 2 runs (6 atoms, cell with vacuum): 31 s (135 k-points) and 36 s (126 k-points) on 4 vCPUs (Intel Xeon).", "r²SCAN+rVV10 relaxation in a fixed cell, 6 runs (6 atoms, 126 k-points, cell with vacuum): from 8 s (4 steps) to 12 s (5 steps) on 16 vCPUs (AMD EPYC), summing to 57 s.", "r²SCAN+rVV10 single point with band energies (6 atoms, 135 k-points, bands at 162 k-points, cell with vacuum): 9 s on 16 vCPUs (AMD EPYC).", "Together these used 80 vCPU-minutes."]}}